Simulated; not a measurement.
{"property": "binding of a point defect to a dislocation", "host": "InP", "host_structure": "zinc-blende", "dislocation": "90° Shockley partial", "burgers_vector": "1/6⟨112⟩, 2.41 Å long", "line": "⟨110⟩", "glide_plane": "{111}", "core": "P core", "form": "glide set, with the double-period reconstruction", "defect": "As in place of P", "series": ["Substitutes for P, and its vacancy, at the 90° Shockley partial (P core; double period) in InP, by defect", "As in place of P at the dislocations of InP, by dislocation"], "definition": "The defect's energy in the perfect crystal less that at its best place found at the core, each over the same cell without it, so that a positive value means attraction. The defect is defined by the atoms added and removed, and may take any shape. The main value has the Fermi level at the middle of each method's own gap, and on each side the charge that HSE06 makes stable there, among those found. The cores' own bands keep their filling.", "cell": "A periodic cell of 576 atoms, 16.7 Å long along the line, has two straight dislocations of opposite sign, joined by a ribbon of intrinsic stacking fault. Each lies 20 Å from the nearest other, and the cell was strained to cancel its mean stress, except along the line. The two cores are chemically unlike, and can carry opposite charges, which shifts each one's electrostatic potential. One dislocation takes the defect.", "method": "Plane-wave PAW DFT in our DFT code, at 0 K, with no vibrations or spin–orbit coupling. Every run has a cutoff of 330 eV (the middle of its fade, and below the program's default for many elements) and Gaussian smearing of 0.01 eV. r²SCAN relaxed the structures, at its own lattice. The values in HSE06 and a dielectric-dependent r²SCAN hybrid (10.3% exact exchange, which is 1/ε∞ in r²SCAN) are single points on those. Each supercell's energy follows our DFT code's search for lower electronic states, magnetic ones included. The reference is a perfect supercell of 576 atoms with the same length along the line. Forces are under 0.02 eV/Å, at the k-point (¼, ¼, ¼). Charged cells have Kumagai and Oba's correction, with r²SCAN's static permittivity (a mean of 12.7), and the two cells are aligned by the potential at the atoms farthest from the cores. A charge counts only where our own test finds its carriers bound to the defect, and not spread through the cell or along a core. A carrier that only a hybrid's own relaxation would trap is missed.", "search": "At the core the learned potential PET-MAD made 66 relaxations, from unlike sites and from random leaps. At each charge of the main search another learned potential relaxed 46 starts. DFT relaxed 24 structures: the lowest of those and some sites picked for their strain or bonding, and at other charges its own lowest and some with a bond opened. The perfect crystal was searched likewise, with 3 in DFT.", "known_errors": "This kind of calculation missed its small check against measurements. In Si, r²SCAN binds neutral O 44% and neutral B 90% more strongly than measured, and neutral Au 53% more weakly, though measurements average over sites. A weaker check of sites, mostly against images of nitride alloys, passed with 9 of 10: in eight cases in GaN, AlN and diamond (four from one experiment) r²SCAN puts the solute on the observed side of the core, as its size alone would, and in GaN it picks the dislocation that gathers more Al, but not the one that gathers more Mg. Binding energies in other hosts, and the charge levels, are unchecked. In 15 repeats, a cell with 1.8 times the atoms changed r²SCAN's binding by 0.025 eV (3%) on average, and by up to 0.08 eV (20%) for a charged dopant in GaAs. In 5, a longer line changed it by 0.016 eV (1%) on average. In 29 random cases, two searches from different seeds, one twice as wide and neither with exchanges of atoms, gave main values within 0.05 eV in 25. For a vacancy and an interstitial in SiC they differed by 0.6 and 0.7 eV (19 and 66%). In 6 cases the energy at some charge differed by over 0.1 eV, so the other charges and the levels are less sure. On 67 bindings in 14 semiconductors, r²SCAN in VASP differed by 0.024 eV (2%) on average, and at most by 0.18 eV (43%), for Cu in InP. That leaves out five in which VASP ended in another spin state, and those in which it gave no value. In 58 tests of r²SCAN, PBEsol and RPBE on small cells, these settings gave forces within 0.5% of those at 600 eV with the default cores.", "charge": {"at_the_core": 0, "in_the_perfect_crystal": 0}, "binding_energy_eV": {"r²SCAN": 0.1, "HSE06": 0.1, "dielectric-dependent r²SCAN hybrid": 0.1}, "by_charge": {"+2": {"r²SCAN at the core": "changes the other dislocation's bonds, probably by passing carriers to it", "r²SCAN in the perfect crystal": "leaves holes in a band"}, "0": {"r²SCAN at the core": "4 In at 2.65–2.70 Å, 0.0 μB", "r²SCAN in the perfect crystal": "4 In at 2.62 Å, 0.0 μB", "binding_eV": {"r²SCAN": 0.1, "HSE06": 0.1}}, "−2": {"r²SCAN at the core": "1 P + 3 In at 2.40–2.74 Å, 0.0 μB, but not stable while the clean core is neutral, so the core itself may hold these carriers", "r²SCAN in the perfect crystal": "leaves electrons in a band"}, "−3": {"r²SCAN at the core": "3 In + 1 P at 2.59–2.75 Å, 1.0 μB, but not stable while the clean core is neutral, so the core itself may hold these carriers", "r²SCAN in the perfect crystal": "not calculated"}}, "charge_levels": {"about": "Transitions between the charges that count, in eV above the perfect crystal's valence edge, so with no shallow, hydrogen-like ones. HSE06 has only the charges that r²SCAN makes stable in or near its gap, at the core or in the crystal. The core's are given only within the window in which the clean core stays neutral, as judged by the clean array's bands and by opening a bond to trap two carriers. Here it's narrowed by a deeper trap, which separate runs found by relaxing a guest's charged form without the guest.", "r²SCAN": {"crystal's_gap": 1.03, "in_the_perfect_crystal": "none found", "window": [0.49, 0.97], "at_the_core": "none found", "binding_eV_with_the_Fermi_level_at_the_window's_ends": [0.1, 0.1]}, "HSE06": {"crystal's_gap": 1.36, "in_the_perfect_crystal": "none found", "window": [0.55, 1.23], "at_the_core": "none found", "binding_eV_with_the_Fermi_level_at_the_window's_ends": [0.1, 0.1]}}, "by_place": {"about": "r²SCAN's binding at each unlike place that it relaxed, with the charge 0 there and in the perfect crystal.", "columns": ["x from the core's middle (Å)", "y", "the clean site's volume (% over the crystal's)", "nearest atoms", "binding (eV)"], "rows": [[0.2, 3.4, 5.4, "4 In at 2.65–2.70 Å", 0.1], [0.1, 3.4, 4.8, "4 In at 2.62–2.71 Å", 0.09], [-3.6, 3.4, 2.6, "4 In at 2.63–2.69 Å", 0.07], [0.9, -0.1, -5.8, "1 P + 3 In at 2.36–2.72 Å", 0.04], [-9.6, 10.3, 0.1, "4 In at 2.62 Å", 0.0, "between the dislocations"], [-2.4, -3.6, -5.9, "4 In at 2.56–2.59 Å", -0.13], [0.8, -0.2, -4.6, "1 P + 3 In at 2.37–2.78 Å", -0.47]]}, "structures_in_r²SCAN": {"about": "Of the main states. Atoms are given in Å from the guest, with z along the line, and at the core y normal to {111}. The crystal's nearest neighbours are 2.56 Å apart. A Löwdin charge depends on its basis, and suits only a comparison of the two places.", "clean_core": {"period_ang": 8.35, "in_8.35_ang_of_line": {"rings_of_3_4_5_or_7_atoms": {"5": 4, "7": 8}, "atoms_without_their_four_usual_neighbours": {"P bonded to 3 In and 1 P": 4}}, "shortest_and_longest_bonds_ang": {"In–P": [2.49, 2.71], "P–P": [2.24, 2.24]}, "least_and_greatest_bond_angle_deg": [92, 133]}, "at_the_core": {"ang_from_the_core's_middle": 3.4, "side": "away from the extra half-plane (stretched)", "clean_site's_Voronoi_volume_percent_over_the_crystal's": 5.4, "clean_site's_neighbours": {"In": 4}, "nearest_atoms": "4 In at 2.65–2.70 Å", "ang_off_its_site": 0.01, "host_atoms_that_moved_over_0.3_bonds": 0, "Lowdin_charge_e": -0.27, "moment_added_to_the_cell_muB": 0.0, "atoms": ["As 0.00 0.00 0.00", "In -1.38 0.86 2.09", "In 0.65 -2.53 0.41", "In 2.48 0.92 -0.15", "In -1.40 0.86 -2.15", "P -0.95 -3.59 -1.30", "P 3.68 -0.01 1.93", "P -1.33 3.43 1.98", "P -0.18 -0.06 -4.19", "P -0.18 -0.06 4.19", "P 2.36 3.47 -0.17", "P -3.84 0.04 1.89", "P -1.33 3.43 -2.19", "P 3.66 0.03 -2.29", "P -3.88 0.01 -2.25", "P 2.93 -3.46 -0.29"]}, "in_the_perfect_crystal": {"nearest_atoms": "4 In at 2.62 Å", "ang_off_its_site": 0.0, "host_atoms_that_moved_over_0.3_bonds": 0, "Lowdin_charge_e": -0.26, "moment_added_to_the_cell_muB": 0.0, "relaxation_volume_from_the_cell's_pressure_ang3": 5.1, "atoms": ["As 0.00 0.00 0.00", "In -1.24 0.87 -2.14", "In -1.24 0.87 2.14", "In 0.00 -2.62 0.00", "In 2.47 0.88 0.00", "P 0.00 0.00 4.19", "P 0.00 0.00 -4.19", "P 3.63 0.00 2.10", "P 1.21 -3.43 2.10", "P 3.63 0.00 -2.10", "P 1.21 -3.43 -2.10", "P 2.42 3.43 0.00", "P -1.21 3.43 2.10", "P -2.43 -3.42 0.00", "P -1.21 3.43 -2.10", "P -3.64 0.00 2.10", "P -3.64 0.00 -2.10"]}}, "run_times": ["r²SCAN relaxation of the host alone in the dipole's cell, with a search for lower electronic states, in our DFT code (576 atoms): 53 s on one H100.", "a search of a defect's sites and shapes, with the learned potential PET-MAD, 2 runs (576 atoms): 172 to 215 s each on 16 vCPUs (AMD EPYC).", "r²SCAN relaxation of the defect in the dipole's cell, with a search for lower electronic states, in our DFT code, 23 runs (576 atoms): 52 to 585 s each on one H100.", "r²SCAN relaxation of the defect in the dipole's cell, with a search for lower electronic states, in our DFT code (576 atoms): 53 s on one H200.", "relaxations with a learned potential, and not DFT, 7 runs (576 atoms): 4 to 7 s each on one shared H100.", "r²SCAN relaxation of the host after the guest has left, in the dipole's cell, with a search for lower electronic states, in our DFT code, 2 runs (576 atoms): 78 to 80 s each on one H100.", "HSE06 single point of the defect in the dipole's cell, with a search for lower electronic states, in our DFT code, 3 runs (576 atoms): 139 to 144 s each on one H100.", "HSE06 single point of the host alone in the dipole's cell, with a search for lower electronic states, in our DFT code (576 atoms): 114 s on one H100.", "r²SCAN relaxation of carriers that the clean core traps, in the dipole's cell, with a search for lower electronic states, in our DFT code (576 atoms): 789 s on one H100.", "r²SCAN relaxation of carriers that the clean core traps, in the dipole's cell, with a search for lower electronic states, in our DFT code (576 atoms): 63 s on one H200.", "HSE06 single point of carriers that the clean core traps, in the dipole's cell, with a search for lower electronic states, in our DFT code (576 atoms): 121 s on one H100.", "dielectric-dependent r²SCAN hybrid single point of the defect in the dipole's cell, with a search for lower electronic states, in our DFT code (576 atoms): 175 s on one H100.", "dielectric-dependent r²SCAN hybrid single point of the host alone in the dipole's cell, with a search for lower electronic states, in our DFT code (576 atoms): 139 s on one H200.", "r²SCAN relaxation of the host alone in the perfect supercell, with a search for lower electronic states, in our DFT code (576 atoms): 46 s on one H100.", "r²SCAN relaxation of the defect in the perfect supercell, with a search for lower electronic states, in our DFT code, 3 runs (576 atoms): 51 to 70 s each on one H200.", "HSE06 single point of the defect in the perfect supercell, with a search for lower electronic states, in our DFT code (576 atoms): 125 s on one H200.", "HSE06 single point of the host alone in the perfect supercell, with a search for lower electronic states, in our DFT code (576 atoms): 111 s on one H200.", "dielectric-dependent r²SCAN hybrid single point of the defect in the perfect supercell, with a search for lower electronic states, in our DFT code (576 atoms): 171 s on one H200.", "dielectric-dependent r²SCAN hybrid single point of the host alone in the perfect supercell, with a search for lower electronic states, in our DFT code (576 atoms): 148 s on one H200."]}